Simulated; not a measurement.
{"formula": "CrO2", "space_group": "P4_2/mnm", "property": "relaxed structure and ground state", "method": {"name": "rVV10", "program": "VASP 6.6.1", "in_general": "The crystal is relaxed with density functional theory in VASP, a plane-wave PAW code, using rVV10, a nonlocal van der Waals functional, with spin. DFT starts from a learned potential's guess (PET-MAD or PET-OMat) where that lies near the starting structure, and from the starting structure too where the guess goes far. A few collinear magnetic orders are tried wherever a moment survives, and the relaxation keeps the starting symmetry unless such an order lowers it. All this is at 0 K, for perfectly ordered crystals, without zero-point energy, spin–orbit coupling or a Hubbard U. VASP gives the energies, forces and stresses, and our own optimiser moves the atoms and the cell, with the stress corrected for the finite cutoff.", "caveats": ["This functional's exchange is a GGA's, which makes a magnetic insulator's gap far too narrow, or closes it. In our test rev-vdW-DF2 gave NiCl₂ 1.0 eV, where HSE06 gave 4.2.", "The ground state's runs didn't search the filling of the open d or f shell, so a state of lower energy, perhaps with a gap, may have been missed."]}, "notes": ["This functional's exchange is a GGA's, which makes a magnetic insulator's gap far too narrow, or closes it. In our test rev-vdW-DF2 gave NiCl₂ 1.0 eV, where HSE06 gave 4.2."], "structure": {"cell": {"a": 4.455, "c": 2.946}, "sites": [["Cr", "2a", 0, 0, 0], ["O", "4f", 0.3031, 0.3031, 0]], "relaxed_in": "rVV10", "starting_structure": "a measured one from the Crystallography Open Database", "before_relaxation": {"space_group": "P4_2/mnm", "cell": {"a": 4.421, "c": 2.917}, "sites": [["Cr", "2a", 0, 0, 0], ["O", "4f", 0.301, 0.301, 0]]}}, "values": {"volume_Å3_per_atom": 9.74, "density_g_per_cm3": 4.77, "formation_energy_eV_per_atom": -2.122, "band_gap_eV": 0.0, "magnetic_order": "ferromagnetic", "net_spin_moment_μB_per_formula_unit": 2.0, "largest_atomic_spin_moment_μB": 1.73}, "measured": ["Measured at an unlisted temperature: a = 4.421 Å and c = 2.917 Å (Baur and Khan, Acta Crystallographica B, 1971; COD 9007540). The relaxed volume is 2.5% larger. In the measured cell, the relaxed fractional coordinates put every atom within 0.02 Å of its measured place."], "notes_on_the_results": {"notes": ["Relaxed CrO₂: space group P4_2/mnm, 6 atoms in the primitive cell, 9.74 Å³ per atom, 4.77 g/cm³", "Neighbours: Cr has 6 O (2 at 1.91 and 4 at 1.93 Å) [CrO₆ octahedron, angles 80 to 100°]. O has 3 Cr (1 at 1.91 and 2 at 1.93 Å). The shortest Cr–Cr distance is 2.95 Å.", "Formation energy: −2.122 eV per atom, from antiferromagnetic bcc Cr (space group Im-3m) and O₂ molecules.", "Magnetism: ferromagnetic, with a net moment of 2.00 μB per formula unit (μ₀M = 0.797 T). The moments within atomic spheres, whose radii are about 0.4 of each atom's shortest bond and so grow with it, are Cr 1.73, O −0.05 μB.", "This is the lowest state found from 16 collinear starts. On the structure relaxed from parallel spins, rougher runs with fewer k-points give the states these energies in meV per Cr, by the share of Cr–Cr pairs that are opposed: parallel, 0; none at 2.95 Å, 1/4 at 3.48 Å and half at 4.45 Å, +27; none at 2.95 Å, half at 3.48 Å and half at 4.45 Å, +49; half at 2.95 Å, 1/4 at 3.48 Å and none at 4.45 Å, +51; all at 2.95 Å, half at 3.48 Å and half at 4.45 Å, +117. With each relaxed and with the full k-points, the best other state lies 26 meV per Cr higher. The best other state turns over less often than the simplest orders do, as with two layers up and two down, or unevenly, as with one spin in four. The lowest of those simplest orders lies at +96 meV per Cr with the full k-points. The list leaves out further states, from +107 up.", "Band gap (rVV10): none, so it is a metal. Its electrons could fill whole bands, but these overlap the next by at least 1.11 eV. The density of states at the Fermi level, averaged over about 0.1 eV, is 0.19 per eV per atom. Its spin polarisation is 100%, in favour of the majority spin. It is a half-metal: the minority spin has a gap of 1.54 eV, with the Fermi level 0.89 eV above the gap's lower edge."]}, "run_times": {"this_calculation": ["VASP, rVV10 single point, 22 runs: from 22 s (6 atoms, 72 k-points, spin-polarised, light settings) to 4.8 min (12 atoms, 400 k-points, spin-polarised) on 16 vCPUs, summing to 29 min.", "VASP, rVV10 single point, 5 runs (24 atoms, spin-polarised): from 2.0 min (64 k-points, light settings) to 11 min (256 k-points) on 32 vCPUs, summing to 24 min.", "The learned potential PET-OMat, finite-difference Hessian to precondition DFT's relaxation, 6 runs: from 11 s (12 atoms) to 14 s (24 atoms) on 4 vCPUs (AMD EPYC), summing to 75 s.", "VASP, rVV10 relaxation, 4 runs (spin-polarised): from 2.6 min (6 atoms, 300 k-points, 4 steps) to 13 min (12 atoms, 192 k-points, 5 steps) on 16 vCPUs, summing to 35 min.", "VASP, rVV10 relaxation, 2 runs (24 atoms, spin-polarised): 9.7 min (100 k-points, 4 steps) and 13 min (80 k-points, 3 steps) on 32 vCPUs.", "VASP, rVV10 single point with band energies (6 atoms, 1,024 k-points, bands at 202 k-points, spin-polarised): 1.8 min on 16 vCPUs (Intel Xeon).", "Together these used 43 vCPU-hours."]}}